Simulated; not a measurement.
{"formula": "Ti4IrZn", "space_group": "P4/mmm", "property": "Mössbauer parameters", "of": {"nucleus": "193Ir"}, "method": {"name": "r²SCAN", "program": "dft", "known_error": "These runs use's own PAW data, which differ from the ground state's."}, "notes": ["Spin–orbit coupling is left out, which can move the gradients at and beside Ir. In our tests it moved some heavy elements' by next to nothing, and Bi's in Bi₂Se₃ by over half."], "values": {"sites": {"Ir": {"isomer_shift_mm_per_s": 1.41, "quadrupole_splitting_mm_per_s": -1.77, "Vzz_1e21_V_per_m2": -11.5, "asymmetry": 0, "Vzz_axis": "along c"}}}, "structure": {"cell": {"a": 3.049, "c": 10.137}, "sites": [["Ti", "2g", 0, 0, 0.332], ["Ti", "2h", 0.5, 0.5, 0.1577], ["Ir", "1a", 0, 0, 0], ["Zn", "1d", 0.5, 0.5, 0.5]], "relaxed_in": "r²SCAN", "starting_structure": "a calculated one from the Open Quantum Materials Database"}, "ground_state": {"method": "r²SCAN", "program": "dft", "energy_above_hull_meV_per_atom": 19, "magnetic_order": "none"}, "notes_on_the_results": {"notes": ["The parameters are for atoms at rest. Velocities are for the γ ray of 73 keV. The splitting has the sign of eQVzz, for the ground level's tabulated quadrupole moment Q of +751 mb (Stone, IAEA, INDC(NDS)-0833, 2021).", "By Löwdin's projections in the DFT code, Ir's d orbitals hold 8.02 electrons, and dxy + dx²−y² − (dxz + dyz)/2 − dz² is +0.04, with z along the axis of Vzz. These counts move charge from anions to cations, so they compare only between sites with like neighbours, and to about 0.03 electron. A positive imbalance makes Vzz more positive, but uneven p orbitals, which aren't counted, often outweigh it.", "The isomer shift is against Ir metal, from the density at the nucleus by a straight line that is fitted to the measured shifts of 7 sites. So few sites make the known error itself unsure, and five of them are complex ions, which we calculated in salts of our own choice."]}, "run_times": {"this_property": ["r²SCAN single point with electric field gradients (6 atoms, 4,332 k-points): 67 s on 4 vCPUs (Intel Xeon).", "r²SCAN single point with electric field gradients on a coarser k-mesh as a check (6 atoms, 1,936 k-points): 32 s on 4 vCPUs (Intel Xeon).", "r²SCAN single point (6 atoms, 972 k-points): 19 s on 4 vCPUs (AMD EPYC).", "Together these used 7.9 vCPU-minutes."]}}